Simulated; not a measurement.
{"formula": "Na3Ca2UO6", "space_group": "C2/m", "property": "magnetic ground state among collinear orders", "method": {"name": "r²SCAN+U (U = 1 eV on uranium)", "program": "dft", "known_error": "On oxides and halides of Ce and uranium we have tested it on only two measured magnets, which are too few to give its error."}, "notes": ["The moments are spins alone, and a site's is that within a sphere whose radius is about 0.4 of its atom's shortest bond.", "The values with spin–orbit coupling rest on a further run, with no atom moved and the spins started along c. All the others leave it out. A small change in an actinide's spin doesn't show that the coupling matters little.", "The moments on uranium are the spins alone, without the orbital moment, which opposes the spin and is usually as large or larger. The real moments on uranium, and their order, may be quite different, or they may vanish.", "In our tests on UO₂, CeO₂ and CeF₃, the gap in r²SCAN+U was about 1 to 3 eV too narrow (against the measured gaps in Chen and Kaltsoyannis, J. Phys. Chem. C 126, 11426, 2022; Lukens et al., Chemical Science, 2023; and Itoh et al., Journal of Luminescence, 2009).", "With spin–orbit coupling a gap in r²SCAN+U is usually too narrow, so it needn't be nearer the real one than the gap without."], "caution": "Some of these results are doubtful; see the notes after them.", "structure": {"cell": {"a": 5.91, "b": 10.232, "c": 5.827, "beta": 109.95}, "sites": [["Na", "2a", 0, 0, 0], ["Na", "4g", 0, 0.3308, 0], ["Ca", "4h", 0, 0.1667, 0.5], ["U", "2d", 0, 0.5, 0.5], ["O", "4i", 0.2638, 0, 0.7122], ["O", "8j", 0.2271, 0.3454, 0.7179]], "relaxed_in": "r²SCAN+U (U = 1 eV on uranium)", "starting_structure": "a calculated one from the Alexandria database"}, "values": {"magnetic_order": "ferromagnetic", "kind_of_order_is_decided_in_this_method": false, "net_moment_μB_per_formula_unit": 1.0, "magnetisation_T": 0.07, "site_moments_μB": {"U": 0.9}, "with_spin_orbit": {"sizes_of_spin_moments_μB": {"U": 0.84}, "net_spin_moment_μB_per_formula_unit": 0.95}, "without_it_on_the_same_k_points": {"sizes_of_spin_moments_μB": {"U": 0.9}, "net_spin_moment_μB_per_formula_unit": 1.0}, "list_of_orders": [{"order": "parallel spins", "energy_meV_per_magnetic_atom": 0}, {"order": "spins opposed in all of the U–U pairs at 5.83 Å, none at 5.91 Å and all at 6.74 Å", "energy_meV_per_magnetic_atom": 0.1}, {"order": "spins opposed in none of the U–U pairs at 5.83 Å, 2/3 at 5.91 Å and all at 6.74 Å", "energy_meV_per_magnetic_atom": 0.3}, {"order": "spins opposed in none of the U–U pairs at 5.83 Å, 2/3 at 5.91 Å and none at 6.74 Å", "energy_meV_per_magnetic_atom": 0.3}]}, "ground_state": {"method": "r²SCAN+U", "program": "dft", "energy_above_hull_meV_per_atom": 0}, "notes_on_the_results": {"notes": ["By their coarse meshes of k-points, the list's energies can be several meV off.", "The lowest orders that were compared lie within 1 meV per magnetic atom of each other, so in this method the crystal would order only below about 10 K, if at all, unless other pairs of spins couple more strongly.", "The magnetic order is undecided, since the lowest states are too close to rank with confidence. One of them has opposed spins and no net moment, and the values are for another.", "This is the lowest state found from seven collinear starts. The list's distances and energies, per U, are from rougher runs with fewer k-points, on the structure relaxed from parallel spins. With the full k-points, and relaxed only where that promised a gain, the best other state lies within 0.1 meV per U of it. The list leaves out further states, from +0.4 up.", "The electrons with a U may settle in several states, and this is the lowest that a search found in this cell."]}}